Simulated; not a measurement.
{"material": "amorphous Si₅₉B₂₇Li₈P₆ oxide", "family": "silicate glasses and oxynitrides", "design": {"base": "Si", "second": "Li", "second_percent": 8, "third": "B", "third_percent": 27, "fourth": "P", "fourth_percent": 6, "nitrogen": 0}, "nominal_atomic_percent": {"B": 9.73, "Li": 2.88, "O": 63.96, "P": 2.16, "Si": 21.26}, "method": "One cell of this glass, which learned potentials quenched from the melt and DFT then relaxed. One cell's values scatter about the glass's. Springs kept the hot anions from pairing. So fast a quench leaves more disorder than a real glass has, and the composition may really crystallise or unmix. VASP then calculated the cells in r²SCAN+rVV10 at one k-point, without spin. A cell counts as relaxed if no force is over 0.15 eV/Å. A learned potential proposes how the ions follow a strain or a field, and directions in which it slides are pinned. That can leave one cell's modulus a fifth too high. The moduli are Voigt's averages, an upper bound. Neighbours are counted within 1.32 times the cation's usual distance to its three nearest anions, and their means are over the cations. The mean bond length averages each kind of bond's median. The formation energy is from the elements' crystals and molecules, whose runs had their own cutoff and k-meshes, with no correction. The electrons' responses are plain r²SCAN's. The spectrum is of independent electrons on a finer mesh, with the empty bands raised by HSE06's shift. Tauc's line is fitted where α is 30,000 to 200,000 per cm, and no gap is given where it ends well below the cells' lowest transitions. The index is at 633 nm, from ε∞ in a finite field, with that spectrum's dispersion.", "check_against_measurements": {"summary": "Against measurements on dense films and bulk glasses of oxides and oxynitrides, this method's mean error, and its root-mean-square error in a change, were: density 1% low and 5% (45 cases); Young's modulus 18% low and 21% (29 cases); index 1% high and 3% (34 cases); dielectric constant κ 3% low and 37% (76 cases); Tauc gap 13% low and 23% (31 cases, and 1 with no value). Over amorphous materials of all sorts, they were 1% high and 2% for 50 bond lengths, and 1% high and 13% for 53 coordination numbers. No formation energy or thermal conductivity was compared.", "properties": {"density": {"bar": "met", "least_change_taken_as_resolved": "12%"}, "Young's modulus": {"bar": "missed, with an error in a change of 21% (23% among films), against a bar of 11% and 64% for predicting no change", "least_change_taken_as_resolved": "26%"}, "refractive index": {"bar": "missed, with an error in a change of 4.1% among films, against a bar of 3.5% and 19% for predicting no change", "least_change_taken_as_resolved": "7%"}, "dielectric constant κ": {"bar": "missed, with an error in a change of 37% (45% among films), against a bar of 15% and 90% for predicting no change", "least_change_taken_as_resolved": "57%"}, "Tauc gap": {"bar": "missed, with an error in a change of 23%, against a bar of 9% and 39% for predicting no change", "least_change_taken_as_resolved": "26%"}, "mean bond length": {"bar": "missed, with an error in a change of 2.7% among films, against a bar of 2% and 22% for predicting no change", "least_change_taken_as_resolved": "4%"}, "mean coordination number": {"bar": "missed, with an error in a change of 13% (15% among films), against a bar of 10% and 69% for predicting no change", "least_change_taken_as_resolved": "17%"}}}, "atoms_in_the_cell": {"B": 9, "Li": 3, "O": 62, "P": 2, "Si": 21}, "density_g_per_cm3": 2.282, "youngs_modulus_gpa": 57.992, "mean_coordination": 3.743, "mean_bond_length_angstrom": 1.599, "formation_energy_ev_per_atom": -2.792, "static_dielectric_constant": 4.432, "refractive_index": 1.498, "tauc_gap_ev": 7.775, "bulk_modulus_gpa": 36.368, "shear_modulus_gpa": 23.493, "electronic_dielectric_constant": 2.22, "hse06_gap_between_levels_at_gamma_ev": 6.503, "failures": [], "structure_from_the_learned_potential": {"cubic_cell_side_angstrom": 10.848, "positions_angstrom": {"B": [[6.115, 1.463, 9.789], [4.483, 8.659, 4.132], [5.177, 10.538, 3.012], [3.926, 4.85, 3.802], [9.052, 2.876, 8.842], [9.791, 7.59, 7.851], [5.737, 8.544, 9.998], [9.819, 2.1, 6.754], [2.299, 3.392, 4.234]], "Li": [[8.165, 6.389, 10.128], [3.457, 6.588, 9.841], [2.396, 4.123, 9.449]], "O": [[7.99, 4.51, 6.122], [8.012, 2.998, 1.679], [7.463, 0.293, 4.175], [2.566, 10.518, 9.301], [5.102, 1.016, 2.748], [5.458, 2.631, 9.452], [6.74, 4.425, 10.8], [9.023, 1.723, 5.713], [1.687, 7.153, 9.63], [8.058, 9.233, 2.398], [6.669, 9.873, 6.814], [6.528, 7.357, 6.567], [4.713, 9.393, 10.208], [5.531, 9.658, 1.989], [7.137, 2.945, 4.3], [1.122, 4.081, 4.186], [4.65, 5.696, 7.45], [0.158, 2.743, 6.519], [0.937, 8.2, 5.165], [0.091, 8.691, 0.049], [3.304, 3.728, 3.374], [4.389, 0.186, 7.397], [5.525, 7.545, 9.075], [9.089, 4.81, 0.206], [2.5, 2.465, 5.201], [8.646, 8.459, 7.747], [9.912, 10.349, 3.845], [4.756, 5.503, 2.958], [4.766, 10.013, 4.194], [6.877, 8.592, 10.779], [4.776, 3.104, 1.1], [9.389, 1.837, 8.044], [3.68, 5.303, 5.088], [6.401, 1.532, 6.313], [2.358, 6.794, 6.867], [1.599, 10.524, 3.907], [7.254, 5.722, 8.366], [3.701, 0.779, 0.532], [5.494, 7.752, 4.174], [8.215, 8.738, 5.042], [9.22, 4.147, 8.412], [6.519, 7.137, 1.906], [8.44, 2.618, 10.065], [0.178, 6.298, 0.58], [9.902, 7.091, 9.362], [2.538, 9.329, 0.785], [0.41, 10.794, 1.602], [7.176, 5.628, 3.935], [0.963, 8.386, 2.562], [0.125, 3.963, 1.799], [2.454, 4.116, 7.214], [3.199, 8.273, 3.979], [6.54, 0.614, 8.828], [9.42, 4.206, 3.926], [4.104, 4.888, 10.077], [0.164, 8.256, 7.616], [2.347, 9.504, 6.915], [9.567, 6.392, 7.068], [6.239, 1.085, 0.259], [2.1, 1.385, 7.504], [0.023, 1.9, 3.379], [0.72, 4.028, 10.054]], "P": [[8.049, 3.645, 0.373], [0.333, 7.285, 10.227]], "Si": [[8.4, 9.845, 3.878], [7.496, 1.608, 5.129], [0.271, 0.338, 3.188], [10.727, 3.523, 3.308], [7.596, 8.6, 6.542], [5.979, 0.36, 7.333], [10.783, 4.664, 0.377], [0.991, 9.322, 1.242], [5.956, 6.562, 7.838], [4.981, 1.519, 1.216], [7.936, 4.334, 4.513], [5.173, 3.848, 10.548], [6.774, 8.706, 1.572], [5.988, 6.483, 3.289], [1.687, 8.877, 3.93], [3.251, 5.471, 6.635], [1.449, 8.151, 6.703], [2.837, 10.809, 7.737], [1.773, 2.694, 6.637], [8.547, 5.226, 7.437], [3.406, 10.238, 10.631]]}}, "structure_relaxed_by_dft": {"cubic_cell_side_angstrom": 10.863, "positions_angstrom": {"B": [[6.121, 1.482, 9.803], [4.506, 8.675, 4.152], [5.204, 10.561, 3.03], [3.935, 4.849, 3.812], [9.036, 2.876, 8.844], [9.812, 7.6, 7.869], [5.752, 8.559, 10.014], [9.827, 2.086, 6.768], [2.302, 3.385, 4.233]], "Li": [[8.157, 6.412, 10.146], [3.486, 6.641, 9.854], [2.369, 4.191, 9.449]], "O": [[7.999, 4.532, 6.121], [8.004, 3.017, 1.662], [7.479, 0.291, 4.178], [2.588, 10.532, 9.315], [5.129, 1.027, 2.756], [5.456, 2.654, 9.471], [6.726, 4.456, 10.818], [9.03, 1.725, 5.721], [1.682, 7.134, 9.645], [8.07, 9.233, 2.411], [6.694, 9.897, 6.836], [6.535, 7.379, 6.587], [4.732, 9.414, 10.217], [5.549, 9.676, 2.002], [7.152, 2.952, 4.302], [1.125, 4.078, 4.16], [4.659, 5.702, 7.457], [0.159, 2.72, 6.54], [0.941, 8.205, 5.176], [0.115, 8.682, 0.056], [3.32, 3.722, 3.384], [4.401, 0.171, 7.404], [5.531, 7.547, 9.098], [9.08, 4.823, 0.195], [2.49, 2.466, 5.213], [8.665, 8.469, 7.756], [9.934, 10.356, 3.847], [4.77, 5.509, 2.974], [4.798, 10.03, 4.212], [6.894, 8.604, 10.795], [4.779, 3.115, 1.101], [9.383, 1.829, 8.059], [3.678, 5.308, 5.096], [6.403, 1.535, 6.309], [2.37, 6.808, 6.877], [1.606, 10.528, 3.926], [7.264, 5.731, 8.374], [3.716, 0.772, 0.545], [5.515, 7.759, 4.185], [8.232, 8.758, 5.057], [9.225, 4.139, 8.402], [6.513, 7.15, 1.903], [8.389, 2.65, 10.059], [0.172, 6.292, 0.582], [9.919, 7.102, 9.386], [2.56, 9.329, 0.782], [0.435, 10.789, 1.615], [7.201, 5.64, 3.928], [0.991, 8.382, 2.568], [0.094, 3.949, 1.783], [2.446, 4.129, 7.219], [3.218, 8.294, 4.001], [6.543, 0.64, 8.833], [9.435, 4.199, 3.927], [4.09, 4.91, 10.094], [0.171, 8.265, 7.634], [2.349, 9.516, 6.93], [9.591, 6.394, 7.095], [6.244, 1.1, 0.258], [2.12, 1.387, 7.519], [0.027, 1.893, 3.376], [0.677, 4.031, 10.042]], "P": [[8.03, 3.669, 0.363], [0.334, 7.28, 10.25]], "Si": [[8.42, 9.858, 3.884], [7.504, 1.611, 5.128], [0.282, 0.328, 3.198], [10.737, 3.515, 3.3], [7.609, 8.619, 6.555], [5.989, 0.366, 7.34], [10.773, 4.663, 0.367], [1.015, 9.321, 1.248], [5.961, 6.572, 7.853], [4.991, 1.528, 1.224], [7.951, 4.342, 4.512], [5.161, 3.868, 10.567], [6.786, 8.721, 1.576], [6.003, 6.492, 3.294], [1.702, 8.879, 3.945], [3.257, 5.481, 6.64], [1.453, 8.16, 6.715], [2.849, 10.82, 7.749], [1.774, 2.694, 6.655], [8.559, 5.233, 7.443], [3.423, 10.251, 10.65]]}}, "run_times": ["melt and quench on the learned potential PET-MAD-S 1.6 (with VASP's single points, to correct its pressure), 6 runs (97 to 103 atoms): 4,780 to 5,720 s each on 4 vCPUs (AMD EPYC).", "r²SCAN+rVV10 relaxation in VASP, 6 runs (97 to 103 atoms): 195 to 498 s each on 16 vCPUs (AMD EPYC, Intel Xeon).", "r²SCAN response to a field in VASP, 4 runs (97 to 101 atoms): 588 to 1,085 s each on 16 vCPUs (AMD EPYC, Intel Xeon).", "r²SCAN+rVV10 force constants in VASP, 4 runs (97 to 101 atoms): 259 to 683 s each on 16 vCPUs (AMD EPYC, Intel Xeon).", "r²SCAN+rVV10 elastic constants in VASP, 6 runs (97 to 103 atoms): 520 to 1,804 s each on 16 vCPUs (AMD EPYC, Intel Xeon).", "HSE06 levels in VASP, 4 runs (97 to 101 atoms): 68 to 104 s each on 16 vCPUs (AMD EPYC, Intel Xeon).", "r²SCAN optical spectrum in VASP, 4 runs (97 to 101 atoms): 323 to 557 s each on 16 vCPUs (AMD EPYC, Intel Xeon).", "r²SCAN response to a field in VASP (again, by damped steps, as the Born charges had missed their sum rule), 2 runs (98 atoms): 566 to 1,040 s each on 16 vCPUs (AMD EPYC, Intel Xeon)."]}